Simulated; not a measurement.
{"formula": "Cs2La2US6", "space_group": "C2/m", "property": "Bader charges", "method": {"name": "r²SCAN+rVV10, with Bader's analysis of the density", "program": "our DFT code", "known_error": "In our tests on over 100 crystals, our DFT code's and VASP's mean charges of an element differed by 0.01 e in the median, and by about 0.3 e at most, in perchlorates, where our DFT code's match a calculation with all the electrons."}, "notes": ["A Bader charge is not an oxidation state: in a salt it's usually smaller, and in an alloy it also counts how the atoms share the space.", "Our own script averages the atoms' charges, and gives any maximum of the density on a bond between two like atoms of a non-metal or metalloid to those atoms.", "The values leave out spin–orbit coupling.", "The remaining notes are on the crystal's structure and ground state.", "A partly filled 5f shell has several states in r²SCAN, and a calculation can end in one that is up to 0.1 eV per atom above the lowest, with another gap and another ranking of the magnetic orders.", "The ground state's moments on uranium are the spins alone, without the orbital moments that spin–orbit coupling brings. The real moments on uranium, and their order, may be quite different, or they may vanish.", "r²SCAN puts the filled 5f levels of uranium too high and the empty ones too low, so the real gap may be much wider than r²SCAN's.", "r²SCAN+rVV10 can choose the wrong magnetic order, or give one to a crystal that really has none."], "caution": "The crystal's structure or ground state is in some doubt; see the notes after the results.", "structure": {"cell": {"a": 7.316, "b": 12.611, "c": 8.482, "beta": 107}, "sites": [["Cs", "4g", 0, 0.1702, 0], ["La", "4h", 0, 0.3339, 0.5], ["U", "2c", 0, 0, 0.5], ["S", "4i", 0.2513, 0, 0.3194], ["S", "8j", 0.2186, 0.1597, 0.6808]], "relaxed_in": "r²SCAN+rVV10", "starting_structure": "a calculated one from the Alexandria database"}, "values": {"mean_charges_e": {"Cs": 0.82, "La": 1.92, "U": 2.14, "S": -1.27}, "mean_basin_volumes_Å3": {"Cs": 38.8, "La": 21.6, "U": 20.0, "S": 35.0}}, "ground_state": {"method": "r²SCAN+rVV10", "program": "our DFT code", "energy_above_hull_meV_per_atom": 32, "magnetic_order": "antiferromagnetic"}, "notes_on_the_results": {"notes": ["The basins leave out 6% of the cell, where the density is under 0.001 electrons per bohr³.", "The remaining notes are on the crystal's structure and ground state.", "In its magnetic order, a distortion strains the crystal by up to 0.2%, which is averaged out in the structure that is given."]}, "run_times": {"this_property": ["Our DFT code, r²SCAN+rVV10 single point with Bader charges (22 atoms, 64 k-points, spin-polarised): 9.2 min on 16 vCPUs (Intel Xeon)."]}}